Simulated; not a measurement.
{"formula": "CsK2WF6", "space_group": "P2_1/c", "property": "refractive index and optical absorption", "method": {"name": "r²SCAN+U by independent particles, moved to HSE06's gap, without excitons, local fields, phonons or spin–orbit coupling", "program": "dft", "known_error": "We have no test on magnets, and in our tests on 54 other crystals with direct gaps over 1.2 eV, it missed the refractive index measured below the gap by 3% on average."}, "notes": ["In a magnet one shift for all transitions is crude, and those within an ion's own shell, which colour many such crystals, are missing. If p, d or f levels of W form a band edge, spin–orbit coupling mixes them, which can brighten a weak or forbidden transition, though not one that parity forbids, and can shrink the spread between polarisations.", "Spin–orbit coupling, which is left out, may change the gap and this spectrum.", "The onsets share the error of HSE06's gap. In our one test on a magnet of a 4d or 5d metal HSE06's gap was about 2 eV wider than the measured one, and in 44 magnetic insulators of 3d metals it missed by 0.7 eV on average.", "The remaining notes are on the crystal's structure and ground state.", "The gap in r²SCAN+U may be too narrow, but a U on Mo or W can also open a gap in a crystal that is really a metal.", "The magnetic orders were compared without spin–orbit coupling, which is strong on W, and can change which is lowest.", "r²SCAN+U can choose the wrong magnetic order, or give one to a crystal that really has none."], "caution": "The crystal's structure or ground state is in some doubt; see the notes after the results.", "values": {"refractive_index_at_long_wavelengths": 1.51, "electronic_permittivity": 2.27, "refractive_index_at_589_nm": 1.52, "birefringence_at_long_wavelengths": 0.005, "birefringence_at_589_nm": 0.005, "abbe_number": null, "onset_of_direct_absorption_at_1_per_μm_eV": 5.28, "onset_above_band_gap_eV": 2.62, "onset_of_direct_absorption_at_10_per_μm_eV": 7.85, "direct_absorption_at_589_nm_per_μm": 0, "efficiency_of_an_ideal_solar_cell_0.5_μm_thick_by_direct_absorption_percent": 0.4}, "structure": {"cell": {"a": 6.388, "b": 6.857, "c": 10.833, "beta": 124.75}, "sites": [["Cs", "2a", 0, 0, 0], ["K", "4e", 0.2193, 0.0268, 0.7266], ["W", "2d", 0.5, 0, 0.5], ["F", "4e", 0.1997, 0.1452, 0.4829], ["F", "4e", 0.2295, 0.7186, 0.8757], ["F", "4e", 0.4408, 0.1324, 0.309]], "relaxed_in": "r²SCAN+U (U = 3 eV on W)", "starting_structure": "a calculated one from the Alexandria database"}, "ground_state": {"method": "r²SCAN+U", "program": "dft", "energy_above_hull_meV_per_atom": 37, "magnetic_order": "ferromagnetic", "kind_of_order_is_decided_in_this_method": false}, "notes_on_the_results": {"notes": ["Every transition is moved down by 0.27 eV, which makes the least direct gap 2.71 eV, as in HSE06. The band gap in HSE06 is 2.66 eV, and without phonons nothing is absorbed between the two.", "The transition across r²SCAN+U's least direct gap, at Γ, is forbidden or nearly so: its Kane energy 2|p|²/m is under 0.01 eV. No transition at that point up to 3.0 eV higher has a mean Kane energy of 1 eV.", "Direct absorption that is under 1 per μm, but can still matter in a thick piece, begins at the least direct gap of 2.71 eV.", "Some polarisation reaches 1 per μm at 4.97 eV, and at 5.51 eV all of them do, a spread of 0.54 eV. The first polarisation lies at 23° from c and the last at 5° from a, 73° apart. In between, the strongest absorption falls back to 1.2 per μm, at 5.16 eV.", "Up to 10 eV, the mean ε₂, smoothed by 0.1 eV, has a peak of 2.5 at 9.3 eV.", "The mean index rises by 0.0091 from 656 to 486 nm, for an Abbe number of 56.9, which doesn't count, since the crystal absorbs at or near those wavelengths.", "Sunlight (AM1.5G) offers 4.4 mA/cm² above the band gap of 2.66 eV, of which a film 500 nm thick on a mirror, with no reflection at its front, absorbs 0.2. With only the radiative loss of a perfect absorber with that gap, a film's efficiency would be 0.4%.", "The remaining notes are on the crystal's structure and ground state.", "The lowest calculated mixture of competing phases rests on the fitted energy of W, with which that metal's compounds are usually off by 0.1 eV for each of its atoms, and seldom by over 0.3. Alloys and other metal-rich compounds of W are left out in r²SCAN+U, and one of them might lower the mixture.", "The magnetic order is undecided, since the lowest states are too close to rank with confidence.", "The gap depends on the order: in r²SCAN+U and on the same k-points, another state, with opposed spins and no net moment, has a gap that is 0.09 eV wider."]}, "run_times": {"this_property": ["HSE06 single point with band energies (20 atoms, 24 k-points, bands at 4 k-points, spin-polarised): 85 s on 16 vCPUs (Intel Xeon).", "PBEsol+U single point (20 atoms, 8 k-points, spin-polarised): 17 s on 4 vCPUs (Intel Xeon).", "HSE06 single point (20 atoms, 24 k-points, spin-polarised): 68 s on 16 vCPUs (Intel Xeon).", "r²SCAN+U single point with independent-particle optics (20 atoms, 120 k-points, 60-point k-mesh for the optics, 172 bands, k·p interpolation between the k-points, spin-polarised): 63 s on 16 vCPUs (Intel Xeon).", "r²SCAN+U single point with independent-particle optics (20 atoms, 120 k-points, 1 k-point for the optics, 46 empty bands, spin-polarised): 1.9 min on 16 vCPUs (Intel Xeon).", "Together these used 88 vCPU-minutes."]}}